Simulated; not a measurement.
{"formula": "Sr4Sn3O10", "space_group": "I4/mmm", "property": "spin–orbit splittings at the band edges", "method": {"name": "r²SCAN with spin–orbit coupling", "program": "dft", "known_error": "In our tests on 11 semiconductors with no atom heavier than tellurium, r²SCAN's split-off energies were typically 5% under the measured ones (in Carrier and Wei, arXiv:cond-mat/0403409), while its gaps are usually too narrow, and its spin splittings have had only one test against measurement (Sakano et al., arXiv:1205.3005)."}, "notes": ["The bands, and so the gap, were made self-consistent with spin–orbit coupling, with no atom moved.", "The crystal has an inversion, which with time reversal keeps every level twofold, so no band's spins are split.", "Coordinates of k are in the reciprocal axes of the conventional cell.", "The remaining notes are on the crystal's structure and ground state.", "The gap in r²SCAN is typically 20 to 30% too narrow, by our tests."], "structure": {"cell": {"a": 4.063, "c": 28.777}, "sites": [["Sr", "4e", 0, 0, 0.2963], ["Sr", "4e", 0, 0, 0.4304], ["Sn", "2a", 0, 0, 0], ["Sn", "4e", 0, 0, 0.1416], ["O", "4c", 0, 0.5, 0], ["O", "4e", 0, 0, 0.0706], ["O", "4e", 0, 0, 0.2127], ["O", "8g", 0, 0.5, 0.14]], "relaxed_in": "r²SCAN", "starting_structure": "a calculated one from the Open Quantum Materials Database"}, "values": {"r²SCAN_gap_without_the_coupling_eV": 2.67, "r²SCAN_gap_with_the_coupling_eV": 2.67, "valence_top_at": "zone-boundary point k = (0.5, 0.5, 0)", "conduction_bottom_at": "Γ", "valence_spin_splitting_meV": 0, "valence_spin_splitting_coefficient_α_eV_Å": 0, "conduction_spin_splitting_meV": 0, "conduction_spin_splitting_coefficient_α_eV_Å": 0}, "ground_state": {"method": "r²SCAN", "program": "dft", "energy_above_hull_meV_per_atom": 20, "magnetic_order": "none"}, "notes_on_the_results": {"notes": ["Without the coupling, neither edge is a threefold level that lies clear of the other bands, so no split-off energy is given."]}, "run_times": {"this_property": ["r²SCAN+SOC single point with band energies (17 atoms, 49 k-points, with a search for the band edges): 2.4 min on 16 vCPUs (AMD EPYC)."]}}